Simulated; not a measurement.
{"material": "amorphous HfO₂ on Si₃Ge", "family": "amorphous insulators on silicon, germanium and other cubic channels", "design": {"channel": "Si3Ge", "host": "Hf", "guest": null, "share": 0.5, "nitrogen": 0}, "what": "one periodic stack of amorphous HfO₂ and Si₃Ge(001), with two interfaces", "formula": "Hf38Ge24O92Si64", "method": "A stack is periodic, with two abrupt interfaces on Si₃Ge(001), and has no native oxide, interlayer, hydrogen or fixed charge. The insulator has just enough extra anions to take the electrons of the faces' cut bonds. The channel is an unstrained, ordered cell of eight atoms, and not a random alloy. The insulator was melted and quenched between the faces by the learned potential PET-MAD, with every mass set to 25 u, under restraints that keep the channel whole, its back bonds free of anions, the anions apart and the film unpolarised. Then r²SCAN relaxed it for up to about eight steps at one k-point, with the channel's inner planes held, and lined up the two sides by the potentials at their atoms. The insulator's edges are medians over 6 cells of the glass alone, which PET-MAD quenched and r²SCAN relaxed. They are from PBE0 with 1/ε∞ of exact exchange, in one snapshot of PET-MAD's zero-point and 300 K vibrations. The channel's edges are HSE06's at r²SCAN's lattice, with the valence edge raised as spin–orbit coupling raises r²SCAN's. The code is our DFT code, but for the channel's lattice and spin–orbit shift and the glass's ε∞, which are VASP's.", "check_against_measurements": {"summary": "This method failed its check, against internal photoemission from one group on 12 channels and photoemission from seven groups on silicon. Between channels, a change in the insulator's conduction edge over the channel's valence edge was 0.68 eV off (root mean square), where 0.5 was allowed and predicting no change gives 0.70. A change of insulator was 0.69 eV off for electrons, against 0.64, and 0.87 for holes, against 0.92. Without silica, both were about twice as far off as predicting no change. Against internal photoemission, the conduction edges of insulators other than silica lay 0.5 eV too low on silicon, on average, and 0.5 eV too high on germanium. Barriers for holes were 0.7 eV too high on average, and Al₂O₃'s and HfO₂'s on silicon 0.9 to 2.3 eV too high. Nine of the alloy channels weren't compared, SiGe among them. The channel's gap, which the barrier for electrons subtracts, is unchecked, as are the density, the permittivity and the bonds.", "properties": {}}, "caveats": ["The potential feels no long-range field, and it sets where the ions near the interface end up, and so the interface's dipole. Melting eight pairs again in r²SCAN moved their mean barriers by up to 0.7 eV, and the standard errors leave that out.", "A stack has a gap if r²SCAN gives it over 0.3 eV at its one k-point. The others are averaged in, and the mean is unsound if they are the majority.", "By our own rule, a cell is partly crystallised if its cations' strongest Bragg peak is over half a perfect crystal's. Glassy ones have 0.15 to 0.4 of it, and some lie between.", "The hybrid's gaps of these glasses can miss those of real films by about 2 eV either way. Silica's is 9.9 eV against a measured 8.9 (Afanas'ev and Stesmans, 2000)."], "against_photoemission": "This very pair wasn't compared. In the check's HfO₂ on Si, the insulator's conduction edge over the channel's valence edge is 0.65 eV below the median of 3 series of measurements (whose values span 0.1 eV), and the barrier for holes is 1.12 eV above the median of 6 series of measurements (whose values span 0.6 eV). This design may miss by another amount.", "this_stack": {"electron_barrier_ev": 1.477, "hole_barrier_ev": 3.84, "r2scan_gap_at_one_k_point_ev": 0.801}, "mean_of_all_stacks": {"electron_barrier_ev": 1.704, "hole_barrier_ev": 3.613, "percent_with_a_gap": 100.0}, "partly_crystallised": false, "strongest_bragg_peak_of_the_cations": 0.278, "mean_atom_of_the_channel_faces": {"bonds_to_insulator_anions": 2.062, "bonds_to_insulator_cations": 0.0, "bonds_along_the_face": 0.0, "share_with_under_four_bonds": 0.062}, "largest_force_left_ev_angstrom": 0.068, "quench_ps": 13.8, "structure_from_learned_potential": {"lattice_angstrom": [[10.99, 0.0, 0.0], [0.0, 10.99, 0.0], [0.0, 0.0, 30.304]], "sites_fractional": [["Si", 0.0253, 0.0168, 0.4548], ["Si", 0.2299, 0.2183, 0.4495], ["Si", 0.9924, 0.469, 0.4518], ["Si", 0.2686, 0.7674, 0.4621], ["Si", 0.4829, 0.9631, 0.4527], ["Si", 0.7795, 0.2718, 0.4541], ["Si", 0.5433, 0.5065, 0.4614], ["Si", 0.7407, 0.7214, 0.4594], ["Ge", 0.1244, 0.3609, 0.4043], ["Si", 0.3829, 0.1168, 0.4096], ["Ge", 0.1287, 0.8673, 0.4115], ["Si", 0.3812, 0.6169, 0.4184], ["Ge", 0.6325, 0.3723, 0.4084], ["Si", 0.8801, 0.1226, 0.4106], ["Ge", 0.6292, 0.8578, 0.4101], ["Si", 0.8839, 0.6227, 0.4119], ["Si", 0.9938, 0.2432, 0.3608], ["Ge", 0.251, 0.9979, 0.3632], ["Si", 0.0003, 0.749, 0.3646], ["Ge", 0.2554, 0.5019, 0.3656], ["Si", 0.5005, 0.2489, 0.3642], ["Ge", 0.7497, 0.998, 0.365], ["Si", 0.4953, 0.7401, 0.365], ["Ge", 0.7551, 0.5041, 0.3629], ["Si", 0.1236, 0.1264, 0.3173], ["Si", 0.3764, 0.3736, 0.3173], ["Si", 0.1236, 0.6264, 0.3173], ["Si", 0.3764, 0.8736, 0.3173], ["Si", 0.6236, 0.1264, 0.3173], ["Si", 0.8764, 0.3736, 0.3173], ["Si", 0.6236, 0.6264, 0.3173], ["Si", 0.8764, 0.8736, 0.3173], ["Si", 0.9986, 0.0014, 0.273], ["Si", 0.2514, 0.2486, 0.273], ["Si", 0.9986, 0.5014, 0.273], ["Si", 0.2514, 0.7486, 0.273], ["Si", 0.4986, 0.0014, 0.273], ["Si", 0.7514, 0.2486, 0.273], ["Si", 0.4986, 0.5014, 0.273], ["Si", 0.7514, 0.7486, 0.273], ["Ge", 0.1236, 0.3736, 0.2277], ["Si", 0.3764, 0.1264, 0.2277], ["Ge", 0.1236, 0.8736, 0.2277], ["Si", 0.3764, 0.6264, 0.2277], ["Ge", 0.6236, 0.3736, 0.2277], ["Si", 0.8764, 0.1264, 0.2277], ["Ge", 0.6236, 0.8736, 0.2277], ["Si", 0.8764, 0.6264, 0.2277], ["Si", 0.9986, 0.2486, 0.1813], ["Ge", 0.2514, 0.0014, 0.1813], ["Si", 0.9986, 0.7486, 0.1813], ["Ge", 0.2514, 0.5014, 0.1813], ["Si", 0.4986, 0.2486, 0.1813], ["Ge", 0.7514, 0.0014, 0.1813], ["Si", 0.4986, 0.7486, 0.1813], ["Ge", 0.7514, 0.5014, 0.1813], ["Si", 0.1236, 0.1264, 0.136], ["Si", 0.3764, 0.3736, 0.136], ["Si", 0.1236, 0.6264, 0.136], ["Si", 0.3764, 0.8736, 0.136], ["Si", 0.6236, 0.1264, 0.136], ["Si", 0.8764, 0.3736, 0.136], ["Si", 0.6236, 0.6264, 0.136], ["Si", 0.8764, 0.8736, 0.136], ["Si", 0.9941, 0.0032, 0.0939], ["Si", 0.2527, 0.2553, 0.088], ["Si", 0.9995, 0.5026, 0.0896], ["Si", 0.2453, 0.7582, 0.0933], ["Si", 0.4969, 0.0024, 0.0891], ["Si", 0.747, 0.2525, 0.0923], ["Si", 0.4966, 0.503, 0.0928], ["Si", 0.7481, 0.7566, 0.0895], ["Ge", 0.1201, 0.3778, 0.0402], ["Si", 0.3814, 0.1377, 0.0407], ["Ge", 0.1126, 0.877, 0.0482], ["Si", 0.3643, 0.6293, 0.0519], ["Ge", 0.592, 0.3469, 0.0471], ["Si", 0.8724, 0.1245, 0.0495], ["Ge", 0.6018, 0.8595, 0.0421], ["Si", 0.8791, 0.6311, 0.0442], ["Si", 0.0042, 0.2272, 0.0022], ["Ge", 0.2187, 0.0245, 0.0023], ["Si", 0.0175, 0.7436, 0.9969], ["Ge", 0.2333, 0.5421, 0.9938], ["Si", 0.5095, 0.1829, 0.9769], ["Ge", 0.7251, 0.0164, 0.0035], ["Si", 0.4777, 0.662, 0.989], ["Ge", 0.7127, 0.508, 0.0186], ["O", 0.9492, 0.9381, 0.6553], ["Hf", 0.5791, 0.0348, 0.7056], ["O", 0.2549, 0.1021, 0.6224], ["O", 0.4868, 0.4786, 0.6727], ["Hf", 0.8681, 0.3079, 0.9032], ["O", 0.2885, 0.3104, 0.5872], ["O", 0.0626, 0.483, 0.7283], ["O", 0.3456, 0.6958, 0.7784], ["O", 0.1304, 0.1177, 0.4679], ["O", 0.0167, 0.518, 0.804], ["O", 0.2074, 0.66, 0.7113], ["Hf", 0.3794, 0.4819, 0.6146], ["O", 0.4295, 0.4315, 0.8468], ["O", 0.2725, 0.8383, 0.6049], ["Hf", 0.1283, 0.9629, 0.6291], ["O", 0.379, 0.5644, 0.961], ["Hf", 0.3982, 0.3362, 0.711], ["Hf", 0.6139, 0.9897, 0.557], ["O", 0.8179, 0.7726, 0.738], ["O", 0.0617, 0.7315, 0.7757], ["O", 0.1854, 0.9416, 0.695], ["Hf", 0.1488, 0.8189, 0.9092], ["Hf", 0.6512, 0.5344, 0.6951], ["Hf", 0.1847, 0.3996, 0.5334], ["O", 0.4783, 0.1849, 0.6697], ["O", 0.6461, 0.1701, 0.736], ["O", 0.8681, 0.1516, 0.8707], ["O", 0.266, 0.3861, 0.6652], ["O", 0.0247, 0.1139, 0.6117], ["O", 0.5566, 0.9995, 0.497], ["O", 0.2116, 0.7371, 0.5101], ["O", 0.55, 0.583, 0.896], ["O", 0.9565, 0.6647, 0.6852], ["O", 0.5365, 0.4293, 0.5072], ["Hf", 0.3648, 0.0284, 0.9007], ["Hf", 0.6909, 0.302, 0.7768], ["O", 0.01, 0.388, 0.6557], ["O", 0.274, 0.2945, 0.4924], ["O", 0.104, 0.2417, 0.7721], ["O", 0.3342, 0.4605, 0.7574], ["O", 0.4666, 0.0572, 0.9522], ["Hf", 0.8351, 0.8, 0.669], ["O", 0.8295, 0.8787, 0.8305], ["O", 0.7988, 0.4666, 0.7339], ["O", 0.5112, 0.3607, 0.5967], ["O", 0.3435, 0.1835, 0.7421], ["Hf", 0.6889, 0.7876, 0.7846], ["O", 0.803, 0.2682, 0.5988], ["O", 0.62, 0.2186, 0.8269], ["O", 0.0277, 0.3233, 0.8648], ["Hf", 0.8501, 0.8841, 0.9042], ["O", 0.2822, 0.5358, 0.5557], ["O", 0.0399, 0.5804, 0.5996], ["Hf", 0.5279, 0.2978, 0.874], ["Hf", 0.4887, 0.5386, 0.7878], ["O", 0.6162, 0.6078, 0.988], ["Hf", 0.4486, 0.8121, 0.6185], ["O", 0.374, 0.8721, 0.4697], ["O", 0.8896, 0.5035, 0.8934], ["O", 0.4932, 0.6299, 0.6029], ["O", 0.1892, 0.4965, 0.919], ["O", 0.7935, 0.0008, 0.5738], ["O", 0.5431, 0.7263, 0.8264], ["Hf", 0.8494, 0.1049, 0.6351], ["O", 0.4859, 0.9231, 0.8679], ["O", 0.5782, 0.166, 0.5679], ["O", 0.7155, 0.9848, 0.6667], ["Hf", 0.3729, 0.8338, 0.8227], ["O", 0.1416, 0.6802, 0.9734], ["O", 0.6366, 0.6205, 0.473], ["O", 0.3042, 0.9338, 0.7714], ["Hf", 0.1848, 0.57, 0.7726], ["Hf", 0.9109, 0.6043, 0.7562], ["Hf", 0.7249, 0.5529, 0.8672], ["Hf", 0.1017, 0.5611, 0.6656], ["O", 0.0201, 0.9334, 0.8828], ["O", 0.7541, 0.4931, 0.5595], ["O", 0.6444, 0.4649, 0.8167], ["O", 0.6502, 0.1581, 0.9912], ["O", 0.9708, 0.8111, 0.9512], ["O", 0.0703, 0.4986, 0.4964], ["O", 0.5997, 0.6427, 0.7487], ["Hf", 0.1437, 0.2565, 0.6275], ["O", 0.7955, 0.7721, 0.5064], ["O", 0.1037, 0.1309, 0.983], ["O", 0.8308, 0.7522, 0.6019], ["O", 0.5552, 0.4019, 0.7444], ["O", 0.8833, 0.3751, 0.4664], ["O", 0.3411, 0.7251, 0.8831], ["Hf", 0.0067, 0.857, 0.8187], ["O", 0.6666, 0.704, 0.6624], ["O", 0.2363, 0.954, 0.9473], ["O", 0.7001, 0.3736, 0.8945], ["O", 0.2302, 0.548, 0.8372], ["Hf", 0.8937, 0.425, 0.6004], ["O", 0.2539, 0.6204, 0.6317], ["Hf", 0.428, 0.1814, 0.6074], ["O", 0.4414, 0.856, 0.6829], ["Hf", 0.0637, 0.5142, 0.8682], ["O", 0.0552, 0.7105, 0.8679], ["O", 0.4992, 0.2923, 0.9418], ["O", 0.5927, 0.92, 0.7572], ["Hf", 0.3483, 0.5428, 0.8909], ["O", 0.0523, 0.3376, 0.5736], ["O", 0.8018, 0.6411, 0.8114], ["Hf", 0.2984, 0.8137, 0.7201], ["Hf", 0.9854, 0.3041, 0.7211], ["O", 0.4795, 0.7817, 0.9576], ["O", 0.9227, 0.2899, 0.964], ["O", 0.1153, 0.1897, 0.6927], ["Hf", 0.1927, 0.0941, 0.744], ["O", 0.4747, 0.9923, 0.6029], ["O", 0.7691, 0.98, 0.9473], ["O", 0.7205, 0.2368, 0.501], ["O", 0.7614, 0.5064, 0.6413], ["Hf", 0.5489, 0.7634, 0.8983], ["Hf", 0.1773, 0.6921, 0.5737], ["Hf", 0.9884, 0.1841, 0.8219], ["O", 0.8684, 0.2022, 0.688], ["O", 0.0574, 0.8432, 0.5806], ["Hf", 0.6448, 0.3365, 0.5495], ["O", 0.242, 0.9167, 0.8602], ["Hf", 0.6841, 0.6425, 0.5961], ["Hf", 0.8971, 0.8682, 0.5488], ["O", 0.8742, 0.2632, 0.7801], ["O", 0.7321, 0.7422, 0.8978], ["O", 0.9705, 0.9624, 0.5002], ["O", 0.0573, 0.0209, 0.7944], ["O", 0.3847, 0.1801, 0.8722], ["O", 0.6012, 0.8128, 0.577]]}, "structure_after_r2scan": {"lattice_angstrom": [[10.99, 0.0, 0.0], [0.0, 10.99, 0.0], [0.0, 0.0, 30.304]], "sites_fractional": [["Si", 0.02, 0.0196, 0.4533], ["Si", 0.2252, 0.2191, 0.4473], ["Si", 0.9868, 0.4707, 0.4497], ["Si", 0.2651, 0.7699, 0.4599], ["Si", 0.4775, 0.9649, 0.4495], ["Si", 0.7741, 0.2749, 0.4523], ["Si", 0.5365, 0.5102, 0.4584], ["Si", 0.7354, 0.7228, 0.4567], ["Ge", 0.1208, 0.3628, 0.4031], ["Si", 0.3799, 0.1198, 0.4085], ["Ge", 0.1238, 0.8688, 0.411], ["Si", 0.3766, 0.6186, 0.4179], ["Ge", 0.6275, 0.3739, 0.4074], ["Si", 0.8756, 0.1245, 0.4103], ["Ge", 0.6258, 0.8602, 0.4086], ["Si", 0.8815, 0.6251, 0.411], ["Si", 0.9919, 0.2422, 0.3601], ["Ge", 0.2494, 0.9978, 0.3626], ["Si", 0.9992, 0.7489, 0.3635], ["Ge", 0.2543, 0.5023, 0.3646], ["Si", 0.4994, 0.2486, 0.363], ["Ge", 0.7492, 0.9986, 0.364], ["Si", 0.4938, 0.7394, 0.3642], ["Ge", 0.7543, 0.504, 0.3622], ["Si", 0.1236, 0.1264, 0.3173], ["Si", 0.3764, 0.3736, 0.3173], ["Si", 0.1236, 0.6264, 0.3173], ["Si", 0.3764, 0.8736, 0.3173], ["Si", 0.6236, 0.1264, 0.3173], ["Si", 0.8764, 0.3736, 0.3173], ["Si", 0.6236, 0.6264, 0.3173], ["Si", 0.8764, 0.8736, 0.3173], ["Si", 0.9986, 0.0014, 0.273], ["Si", 0.2514, 0.2486, 0.273], ["Si", 0.9986, 0.5014, 0.273], ["Si", 0.2514, 0.7486, 0.273], ["Si", 0.4986, 0.0014, 0.273], ["Si", 0.7514, 0.2486, 0.273], ["Si", 0.4986, 0.5014, 0.273], ["Si", 0.7514, 0.7486, 0.273], ["Ge", 0.1236, 0.3736, 0.2277], ["Si", 0.3764, 0.1264, 0.2277], ["Ge", 0.1236, 0.8736, 0.2277], ["Si", 0.3764, 0.6264, 0.2277], ["Ge", 0.6236, 0.3736, 0.2277], ["Si", 0.8764, 0.1264, 0.2277], ["Ge", 0.6236, 0.8736, 0.2277], ["Si", 0.8764, 0.6264, 0.2277], ["Si", 0.9986, 0.2486, 0.1813], ["Ge", 0.2514, 0.0014, 0.1813], ["Si", 0.9986, 0.7486, 0.1813], ["Ge", 0.2514, 0.5014, 0.1813], ["Si", 0.4986, 0.2486, 0.1813], ["Ge", 0.7514, 0.0014, 0.1813], ["Si", 0.4986, 0.7486, 0.1813], ["Ge", 0.7514, 0.5014, 0.1813], ["Si", 0.1236, 0.1264, 0.136], ["Si", 0.3764, 0.3736, 0.136], ["Si", 0.1236, 0.6264, 0.136], ["Si", 0.3764, 0.8736, 0.136], ["Si", 0.6236, 0.1264, 0.136], ["Si", 0.8764, 0.3736, 0.136], ["Si", 0.6236, 0.6264, 0.136], ["Si", 0.8764, 0.8736, 0.136], ["Si", 0.9927, 0.0037, 0.0933], ["Si", 0.2522, 0.2547, 0.0872], ["Si", 0.9987, 0.5013, 0.0899], ["Si", 0.2446, 0.7594, 0.0933], ["Si", 0.4984, 0.0013, 0.0889], ["Si", 0.747, 0.2511, 0.0921], ["Si", 0.5003, 0.5012, 0.0929], ["Si", 0.7458, 0.7586, 0.09], ["Ge", 0.1149, 0.3734, 0.04], ["Si", 0.38, 0.1324, 0.0396], ["Ge", 0.1077, 0.8731, 0.0474], ["Si", 0.3743, 0.6354, 0.0537], ["Ge", 0.5889, 0.3384, 0.0461], ["Si", 0.8693, 0.1225, 0.0478], ["Ge", 0.5981, 0.8545, 0.0414], ["Si", 0.8721, 0.6269, 0.0453], ["Si", 0.0013, 0.224, 0.0007], ["Ge", 0.2128, 0.02, 0.0016], ["Si", 0.0127, 0.7328, 0.9991], ["Ge", 0.2355, 0.5418, 0.0024], ["Si", 0.4996, 0.1705, 0.9742], ["Ge", 0.7216, 0.0114, 0.003], ["Si", 0.4693, 0.6532, 0.9872], ["Ge", 0.7005, 0.5066, 0.0207], ["O", 0.9328, 0.9449, 0.6526], ["Hf", 0.5607, 0.0323, 0.7044], ["O", 0.2381, 0.1048, 0.619], ["O", 0.4769, 0.4804, 0.6702], ["Hf", 0.856, 0.3119, 0.902], ["O", 0.2738, 0.3117, 0.5836], ["O", 0.0507, 0.4911, 0.7239], ["O", 0.3305, 0.7013, 0.7732], ["O", 0.1271, 0.1184, 0.4664], ["O", 0.0042, 0.5217, 0.7996], ["O", 0.1882, 0.6728, 0.7072], ["Hf", 0.3666, 0.4843, 0.6128], ["O", 0.4108, 0.4306, 0.8455], ["O", 0.2605, 0.833, 0.6056], ["Hf", 0.1117, 0.9679, 0.6268], ["O", 0.3644, 0.559, 0.9605], ["Hf", 0.3893, 0.3356, 0.7089], ["Hf", 0.6007, 0.9945, 0.5538], ["O", 0.7963, 0.7768, 0.7359], ["O", 0.0482, 0.7399, 0.7751], ["O", 0.1676, 0.9515, 0.6927], ["Hf", 0.1395, 0.8104, 0.9107], ["Hf", 0.6397, 0.538, 0.6931], ["Hf", 0.1773, 0.4006, 0.5305], ["O", 0.4654, 0.1821, 0.6674], ["O", 0.6245, 0.169, 0.7354], ["O", 0.8471, 0.1638, 0.8658], ["O", 0.264, 0.374, 0.6619], ["O", 0.0087, 0.1198, 0.6093], ["O", 0.5524, 0.0051, 0.4934], ["O", 0.2042, 0.7422, 0.508], ["O", 0.5308, 0.5833, 0.8936], ["O", 0.9375, 0.6779, 0.6829], ["O", 0.5266, 0.4339, 0.5046], ["Hf", 0.345, 0.0276, 0.8975], ["Hf", 0.6697, 0.2965, 0.7774], ["O", 0.9949, 0.397, 0.6522], ["O", 0.2687, 0.2963, 0.4903], ["O", 0.0823, 0.2531, 0.7682], ["O", 0.3225, 0.465, 0.7537], ["O", 0.456, 0.0498, 0.9462], ["Hf", 0.8135, 0.8108, 0.667], ["O", 0.8279, 0.8745, 0.8301], ["O", 0.794, 0.4738, 0.729], ["O", 0.4962, 0.3626, 0.5942], ["O", 0.3239, 0.1876, 0.7397], ["Hf", 0.6745, 0.788, 0.7846], ["O", 0.7901, 0.2743, 0.5951], ["O", 0.5959, 0.2135, 0.8264], ["O", 0.0115, 0.3287, 0.8613], ["Hf", 0.8451, 0.8656, 0.9052], ["O", 0.2712, 0.5389, 0.5529], ["O", 0.0175, 0.5896, 0.5956], ["Hf", 0.5089, 0.2975, 0.8737], ["Hf", 0.4747, 0.54, 0.7859], ["O", 0.606, 0.5954, 0.9849], ["Hf", 0.4392, 0.819, 0.6172], ["O", 0.3697, 0.8751, 0.4683], ["O", 0.8738, 0.5053, 0.8901], ["O", 0.4766, 0.6356, 0.6011], ["O", 0.1698, 0.4915, 0.9127], ["O", 0.7792, 0.0062, 0.5711], ["O", 0.5225, 0.7227, 0.8236], ["Hf", 0.8341, 0.112, 0.6316], ["O", 0.4648, 0.9217, 0.8643], ["O", 0.5634, 0.1694, 0.5656], ["O", 0.6985, 0.9872, 0.665], ["Hf", 0.3534, 0.8334, 0.8196], ["O", 0.1381, 0.6685, 0.9771], ["O", 0.6321, 0.6218, 0.4703], ["O", 0.2868, 0.939, 0.7693], ["Hf", 0.1725, 0.576, 0.7684], ["Hf", 0.8961, 0.6138, 0.7548], ["Hf", 0.7063, 0.5512, 0.8661], ["Hf", 0.0763, 0.5734, 0.6626], ["O", 0.0089, 0.9324, 0.8862], ["O", 0.7399, 0.4993, 0.5566], ["O", 0.6271, 0.4616, 0.8153], ["O", 0.6425, 0.1487, 0.9862], ["O", 0.9667, 0.7931, 0.9517], ["O", 0.0632, 0.5025, 0.4946], ["O", 0.5857, 0.6433, 0.7467], ["Hf", 0.1288, 0.2617, 0.6248], ["O", 0.7866, 0.7758, 0.5042], ["O", 0.1035, 0.1302, 0.9812], ["O", 0.8132, 0.7606, 0.6004], ["O", 0.5452, 0.4029, 0.7422], ["O", 0.878, 0.3775, 0.465], ["O", 0.3225, 0.7265, 0.8841], ["Hf", 0.0072, 0.8664, 0.8206], ["O", 0.6479, 0.7088, 0.66], ["O", 0.2249, 0.9494, 0.9449], ["O", 0.6845, 0.3737, 0.8928], ["O", 0.2173, 0.5592, 0.833], ["Hf", 0.8814, 0.4327, 0.596], ["O", 0.2318, 0.6111, 0.6291], ["Hf", 0.413, 0.1842, 0.6053], ["O", 0.4277, 0.8711, 0.6815], ["Hf", 0.048, 0.5184, 0.8643], ["O", 0.0381, 0.7117, 0.8679], ["O", 0.4857, 0.2846, 0.9407], ["O", 0.5776, 0.9196, 0.7565], ["Hf", 0.328, 0.5422, 0.8895], ["O", 0.0401, 0.3443, 0.571], ["O", 0.7823, 0.6384, 0.8088], ["Hf", 0.2814, 0.824, 0.7174], ["Hf", 0.9625, 0.3159, 0.7183], ["O", 0.4692, 0.7743, 0.9565], ["O", 0.9216, 0.2832, 0.9607], ["O", 0.0944, 0.1973, 0.6898], ["Hf", 0.1705, 0.1036, 0.7413], ["O", 0.4568, 0.9957, 0.5981], ["O", 0.7649, 0.9656, 0.9466], ["O", 0.7121, 0.242, 0.4993], ["O", 0.7476, 0.5135, 0.6381], ["Hf", 0.5296, 0.7633, 0.8965], ["Hf", 0.1651, 0.6941, 0.5707], ["Hf", 0.9699, 0.1933, 0.8188], ["O", 0.8496, 0.2111, 0.6842], ["O", 0.0459, 0.848, 0.5783], ["Hf", 0.6321, 0.3394, 0.547], ["O", 0.2163, 0.9083, 0.8557], ["Hf", 0.6695, 0.6477, 0.5935], ["Hf", 0.885, 0.8735, 0.5466], ["O", 0.8526, 0.2673, 0.7764], ["O", 0.7125, 0.7369, 0.894], ["O", 0.9623, 0.9667, 0.4988], ["O", 0.0449, 0.032, 0.7933], ["O", 0.3623, 0.1817, 0.8709], ["O", 0.5872, 0.8174, 0.5742]]}, "definitions": "The barrier for holes is the channel's valence edge less the insulator's, and that for electrons is the insulator's conduction edge less the channel's. By our own rule, the glass's valence edge passes over one filled level for every 20 anions, which in oxides usually puts it 0.2 to 0.7 eV under the highest, and with nitrogen can put it further. Its conduction edge passes over up to as many empty levels that are spread over fewer than ten atoms.", "run_times": ["r²SCAN and HSE06 on the channel's crystal in our DFT code (8 atoms): 120 s on 16 vCPUs (Intel Xeon).", "melt, quench and vibrations of the glass with PET-MAD, 6 runs (99 atoms): 858 to 1,550 s each on 4 vCPUs (AMD EPYC, Intel Xeon).", "r²SCAN relaxation of the glass in our DFT code, 6 runs (99 atoms): 121 to 575 s each on 16 vCPUs (AMD EPYC, Intel Xeon).", "levels of the glass in our DFT code, once with HSE06 and twice with dielectric-dependent PBE0, 6 runs (99 atoms): 457 to 883 s each on 16 vCPUs (AMD EPYC, Intel Xeon).", "melt and quench of the insulator on the channel with PET-MAD, 10 runs (218 atoms): 655 to 1,223 s each on 16 vCPUs (AMD EPYC, Intel Xeon).", "r²SCAN relaxation of the stack in our DFT code, 10 runs (218 atoms): 172 to 884 s each on 16 vCPUs (AMD EPYC, Intel Xeon)."]}